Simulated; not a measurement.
{"formula": "Nb3C2S", "space_group": "P6_3/mmc", "property": "Bader charges", "method": {"name": "r²SCAN, with Bader's analysis of the density", "program": "our DFT code", "known_error": "In our tests on over 100 crystals, our DFT code's and VASP's mean charges of an element differed by 0.01 e in the median, and by about 0.3 e at most, in perchlorates, where our DFT code's match a calculation with all the electrons."}, "notes": ["Sites are numbered by element in the order of the structure's list, and are given only where an element's atoms differ by 0.05 e or more.", "A Bader charge is not an oxidation state: in a salt it's usually smaller, and in an alloy it also counts how the atoms share the space.", "Our own script averages the atoms' charges, and gives any maximum of the density on a bond between two like atoms of a non-metal or metalloid to those atoms.", "Electrons between the atoms, as in an electride, count as an atom's unless the density has a maximum there."], "values": {"mean_charges_e": {"Nb": 1.67, "C": -1.86, "S": -1.29}, "charges_of_unlike_sites_e": {"Nb1": 1.84, "Nb2": 1.58}, "mean_basin_volumes_Å3": {"Nb": 11.7, "C": 11.6, "S": 17.9}}, "structure": {"cell": {"a": 3.194, "c": 17.262}, "sites": [["Nb", "2a", 0, 0, 0], ["Nb", "4f", "1/3", "2/3", 0.1459], ["C", "4f", "1/3", "2/3", 0.575], ["S", "2b", 0, 0, 0.25]], "relaxed_in": "r²SCAN", "starting_structure": "a calculated one from the Open Quantum Materials Database"}, "ground_state": {"method": "r²SCAN", "program": "our DFT code", "energy_above_hull_meV_per_atom": 69, "magnetic_order": "none"}, "run_times": {"this_property": ["Our DFT code, r²SCAN single point with Bader charges (12 atoms, 768 k-points): 15 s on 4 vCPUs (AMD EPYC)."]}}